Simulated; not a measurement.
{"material": "amorphous SiO₂/largely crystalline HfO₂ with an oxide layer of 75% Tc and 25% Na", "family": "dipole layers between amorphous silica and largely crystalline hafnia", "design": {"dopant": "Na", "codopant": "Tc", "share": 75}, "added_cations_1e14_per_cm2": {"Na": 1.81, "Tc": 5.44}, "method": "Learned potentials made this structure. NEP89 quenched the two films, and PET-MAD relaxed them, and then, with every mass set to 25 u, melted the middle of the stack at 5000 K, held it at 3200 K for 4.5 ps, cooled it to 1400 K in 9 ps and then to 100 K, and relaxed it. r²SCAN at 500 eV (PAW, Γ point, dipole correction) then relaxed it for up to 12 steps, towards 0.12 eV/Å. Atoms tagged 0 stayed where the potentials put them, and those tagged 2 moved as one body. The undoped stacks' and crystalline oxides' values were calculated beforehand in the DFT code, with the same PAW files. A threshold shift is the vacuum step of a blank, which is the same stack with a layer of HfO₂, less this stack's. In trials with Tc alone, no chain of bonds joined the silica to the hafnia in 8 of 11 cells. The shift of such a cell is that of two separate faces with the oxide between them, and not of a bonded gate stack.", "check_against_measurements": "This method missed its check: for six elements, differences between mean shifts were 0.32 V off, where 0.25 was allowed and predicting no change gives 0.44. That supports a large change's direction, and not its size. The other quantities are unchecked. No measured shift was compared for Na. No measured shift was compared for Tc.", "limits": "There is no silicon channel, gate metal or fixed charge, and the layer was put at the interface by hand. The potentials have no explicit long-range electrostatics. PET-MAD's energies favour large dipoles more than r²SCAN's do, so it probably exaggerates differences between layers. The slab's free faces can set its gap. The melt's height is fixed by an assumed volume for each oxide, which the added thickness mostly repeats.", "note": "This is one small glass. Its step scatters from glass to glass by 0.6 to 1.2 V, depending on the layer, so only the mean of many is a prediction. A state's shares are as the DFT code divides it among the atoms, and another division would give other shares.", "zero_of_the_shifts": "The blank only adds HfO₂ to HfO₂, which should shift nothing, yet its vacuum step lies 0.26 ± 0.05 V from that of the stack with no layer, for an unknown cause. So the zero of these shifts is unsure by about that much, and those from the blank were mostly more negative than the measured ones.", "r2SCAN": {"vacuum_step_hafnia_less_silica_eV": -1.361, "slab_gap_eV": 0.447, "highest_filled_state_shares": {"O": 0.93, "Si": 0.05, "Hf": 0.0, "Tc": 0.01, "Na": 0.01}, "lowest_empty_state_shares": {"O": 0.48, "Si": 0.01, "Hf": 0.02, "Tc": 0.5, "Na": 0.0}, "threshold_shift_V": 0.065, "largest_force_left_eV_per_angstrom": 0.256, "dopants": {"Na": {"effective_coordination_number": 4.65, "oxygen_bond_angstrom": 2.433, "share_of_its_oxygens_on_Si": 0.22, "share_of_its_oxygens_on_Hf": 0.44}, "Tc": {"effective_coordination_number": 4.08, "oxygen_bond_angstrom": 1.733, "share_of_its_oxygens_on_Si": 0.08, "share_of_its_oxygens_on_Hf": 0.58}}, "Si_O_Si_bridges": 46, "oxygens_on_one_Si": 4, "O_O_bonds": 0}, "structure_from_the_learned_potentials": {"cell_angstrom": [10.5, 10.5, 31.0], "elements": "O O Si O O O O Si O O O Si O O O Si O Si Si O O O O O O O Si O Si Si O O O Si O O Si O Si O Si O O O O Si O O Si O Si O O O O Si O O Si O O Si Si O O Si Si O Si Si O O O O Hf O O O O O O O O O Hf Hf O Hf Hf O O Hf O Hf O O O Hf O Hf Hf O O O O O O Hf Hf O O O Hf Hf O O Hf O Hf O O Hf O O O Hf O O O O Hf Hf O Hf O O O Hf O O O O Hf Hf O Tc O O Tc O Tc O Na O O O O O O O O O O O O Na Tc O O Tc O O Tc O", "tags": "100010011000011001001011001001101010111110011001111100111000010011110011221211122212221211122112112121212221221112121211222212211112221121112121111111111111111111111111111111", "positions_angstrom": [[6.394, 9.051, 9.821], [10.329, 9.98, 5.391], [3.38, 1.358, 6.094], [6.757, 5.049, 8.288], [0.581, 9.27, 9.97], [6.169, 8.656, 5.591], [4.841, 9.188, 7.773], [3.526, 8.931, 11.898], [5.693, 5.57, 13.315], [3.032, 5.545, 5.166], [8.821, 7.913, 5.467], [7.364, 7.682, 6.134], [7.902, 3.769, 6.319], [8.383, 7.285, 10.074], [3.112, 2.12, 10.451], [0.332, 0.782, 6.209], [10.494, 8.426, 7.499], [4.104, 2.087, 9.16], [10.331, 9.633, 8.589], [9.469, 2.91, 8.315], [9.514, 4.463, 10.349], [4.723, 3.605, 8.915], [5.523, 5.792, 10.568], [5.202, 0.884, 9.416], [10.488, 4.592, 6.611], [1.016, 7.548, 5.2], [10.382, 3.432, 9.509], [3.54, 8.05, 5.828], [9.413, 3.357, 6.755], [5.595, 6.586, 11.998], [9.045, 2.71, 12.188], [0.295, 0.471, 7.813], [0.214, 2.06, 10.268], [10.304, 8.426, 5.869], [4.24, 7.478, 12.161], [1.853, 0.997, 5.774], [0.352, 9.222, 11.586], [6.936, 7.534, 12.177], [2.78, 2.794, 11.963], [4.208, 9.921, 13.028], [10.417, 1.804, 11.844], [9.912, 2.078, 5.887], [6.963, 6.157, 5.831], [7.004, 3.734, 10.669], [1.071, 4.422, 9.065], [3.625, 4.202, 5.932], [1.872, 6.428, 7.331], [1.886, 8.919, 12.126], [7.746, 8.469, 9.165], [3.857, 9.346, 10.358], [5.963, 4.511, 9.626], [10.278, 0.184, 12.08], [3.558, 1.579, 7.701], [3.666, 2.724, 5.243], [3.699, 1.969, 13.075], [5.039, 9.767, 9.304], [1.27, 2.333, 12.532], [4.324, 0.111, 5.627], [2.386, 6.914, 5.848], [5.187, 4.408, 6.3], [7.48, 7.823, 7.734], [8.452, 7.099, 11.688], [4.714, 9.126, 6.172], [2.556, 3.998, 7.156], [9.756, 8.057, 12.084], [8.425, 4.062, 11.443], [3.934, 0.712, 14.004], [3.04, 4.324, 12.025], [6.7, 4.818, 6.677], [1.29, 4.928, 7.567], [8.436, 5.525, 12.215], [8.757, 9.726, 8.992], [6.329, 5.647, 25.77], [1.078, 8.401, 24.009], [4.889, 5.505, 17.859], [1.07, 5.674, 23.818], [7.046, 5.418, 17.031], [2.901, 4.674, 22.119], [0.882, 3.297, 20.732], [4.582, 8.403, 23.997], [4.581, 0.428, 23.812], [6.329, 0.397, 25.765], [4.756, 3.867, 16.725], [2.826, 5.649, 25.764], [9.831, 9.521, 24.307], [8.077, 1.684, 25.402], [2.04, 7.268, 21.692], [8.077, 6.933, 25.399], [5.996, 2.451, 16.351], [6.271, 9.722, 22.179], [7.828, 9.764, 20.09], [4.578, 1.686, 25.396], [4.577, 3.152, 24.007], [6.934, 3.195, 20.056], [1.342, 1.094, 19.085], [9.828, 8.086, 25.834], [1.269, 5.715, 19.735], [6.132, 8.266, 20.625], [6.326, 8.089, 25.821], [4.75, 5.462, 21.633], [4.578, 6.938, 25.391], [3.088, 6.134, 17.487], [6.326, 2.838, 25.831], [7.973, 7.368, 20.307], [1.074, 3.149, 24.006], [9.826, 5.644, 25.77], [8.084, 8.398, 24.009], [1.294, 6.709, 18.125], [9.824, 4.268, 24.299], [9.825, 2.836, 25.827], [9.706, 4.487, 22.218], [8.037, 4.953, 19.731], [8.177, 5.798, 21.696], [2.825, 4.269, 24.299], [9.987, 6.944, 21.61], [2.832, 8.088, 25.82], [4.628, 0.497, 21.681], [9.832, 0.396, 25.778], [9.628, 8.61, 20.477], [4.296, 7.294, 20.869], [2.826, 2.838, 25.826], [2.831, 9.521, 24.295], [8.084, 0.422, 23.821], [4.58, 5.673, 23.814], [9.541, 9.806, 22.105], [1.077, 1.685, 25.398], [2.833, 0.397, 25.763], [4.582, 9.698, 20.115], [6.485, 4.323, 22.027], [6.362, 6.824, 22.015], [7.986, 0.572, 21.625], [6.328, 4.27, 24.301], [8.075, 3.145, 24.007], [1.075, 6.935, 25.398], [1.92, 4.009, 15.29], [7.834, 6.539, 14.742], [8.076, 5.672, 23.817], [0.95, 5.336, 21.647], [9.575, 9.816, 15.204], [2.741, 8.176, 18.993], [1.074, 0.426, 23.817], [6.131, 1.686, 21.254], [6.335, 9.521, 24.296], [8.008, 6.579, 18.385], [4.05, 8.969, 16.471], [0.338, 4.051, 15.904], [0.114, 5.543, 16.912], [6.875, 3.762, 15.021], [2.592, 8.965, 15.627], [9.754, 4.126, 14.623], [6.535, 5.548, 15.038], [3.029, 9.681, 22.116], [3.242, 5.4, 13.865], [2.681, 3.411, 18.613], [1.335, 8.626, 16.747], [5.196, 6.431, 15.728], [6.521, 2.44, 18.268], [1.09, 9.279, 20.418], [6.064, 7.265, 18.687], [7.393, 0.617, 16.434], [9.707, 10.374, 17.884], [8.524, 2.162, 20.636], [4.935, 1.096, 15.217], [0.024, 2.668, 16.822], [9.892, 7.525, 18.643], [5.734, 9.512, 17.827], [8.682, 9.94, 16.625], [3.338, 1.88, 20.924], [2.624, 7.676, 14.544], [2.684, 8.506, 20.709], [2.536, 0.09, 14.828], [5.122, 4.696, 19.737], [2.051, 2.422, 19.821], [7.914, 8.402, 17.018]]}, "structure_after_r2SCAN": {"cell_angstrom": [10.5, 10.5, 31.0], "elements": "O O Si O O O O Si O O O Si O O O Si O Si Si O O O O O O O Si O Si Si O O O Si O O Si O Si O Si O O O O Si O O Si O Si O O O O Si O O Si O O Si Si O O Si Si O Si Si O O O O Hf O O O O O O O O O Hf Hf O Hf Hf O O Hf O Hf O O O Hf O Hf Hf O O O O O O Hf Hf O O O Hf Hf O O Hf O Hf O O Hf O O O Hf O O O O Hf Hf O Hf O O O Hf O O O O Hf Hf O Tc O O Tc O Tc O Na O O O O O O O O O O O O Na Tc O O Tc O O Tc O", "tags": "100010011000011001001011001001101010111110011001111100111000010011110011221211122212221211122112112121212221221112121211222212211112221121112121111111111111111111111111111111", "positions_angstrom": [[6.371, 9.066, 9.822], [10.329, 9.98, 5.391], [3.38, 1.358, 6.094], [6.757, 5.049, 8.288], [0.563, 9.243, 9.966], [6.169, 8.656, 5.591], [4.841, 9.188, 7.773], [3.446, 8.935, 11.809], [5.522, 5.555, 13.18], [3.032, 5.545, 5.166], [8.821, 7.913, 5.467], [7.364, 7.682, 6.134], [7.902, 3.769, 6.319], [8.336, 7.288, 10.061], [3.066, 2.131, 10.417], [0.332, 0.782, 6.209], [10.494, 8.426, 7.499], [4.089, 2.094, 9.153], [10.331, 9.633, 8.589], [9.469, 2.91, 8.315], [9.518, 4.445, 10.359], [4.723, 3.605, 8.915], [5.478, 5.813, 10.482], [5.191, 0.897, 9.428], [10.488, 4.592, 6.611], [1.016, 7.548, 5.2], [10.386, 3.428, 9.5], [3.54, 8.05, 5.828], [9.413, 3.357, 6.755], [5.509, 6.618, 11.884], [8.967, 2.638, 12.098], [0.295, 0.471, 7.813], [0.209, 2.037, 10.233], [10.304, 8.426, 5.869], [4.163, 7.49, 12.046], [1.853, 0.997, 5.774], [0.291, 9.19, 11.568], [6.865, 7.514, 12.149], [2.696, 2.805, 11.912], [4.144, 9.923, 12.922], [10.357, 1.765, 11.79], [9.912, 2.078, 5.887], [6.963, 6.157, 5.831], [6.965, 3.737, 10.648], [1.072, 4.422, 9.066], [3.625, 4.202, 5.932], [1.872, 6.428, 7.331], [1.826, 8.898, 12.108], [7.724, 8.488, 9.156], [3.787, 9.368, 10.284], [5.947, 4.51, 9.596], [10.217, 0.151, 12.05], [3.558, 1.579, 7.701], [3.666, 2.724, 5.243], [3.618, 1.978, 13.019], [5.02, 9.784, 9.288], [1.198, 2.308, 12.495], [4.324, 0.111, 5.627], [2.386, 6.914, 5.848], [5.187, 4.408, 6.3], [7.48, 7.823, 7.734], [8.391, 7.081, 11.664], [4.714, 9.126, 6.172], [2.556, 3.998, 7.156], [9.693, 8.037, 12.082], [8.391, 4.039, 11.409], [3.798, 0.679, 13.896], [2.934, 4.335, 11.996], [6.7, 4.818, 6.677], [1.29, 4.928, 7.567], [8.359, 5.509, 12.172], [8.753, 9.731, 8.996], [5.623, 5.607, 25.381], [0.373, 8.361, 23.621], [4.293, 5.451, 17.497], [0.364, 5.633, 23.429], [6.583, 5.028, 16.878], [2.211, 4.63, 21.738], [0.233, 3.257, 20.27], [3.877, 8.363, 23.609], [3.875, 0.388, 23.424], [5.623, 0.357, 25.377], [4.344, 3.97, 16.068], [2.12, 5.608, 25.375], [9.125, 9.481, 23.918], [7.371, 1.644, 25.014], [1.401, 7.245, 21.368], [7.372, 6.893, 25.011], [5.659, 2.562, 16.115], [5.544, 9.666, 21.786], [6.974, 9.804, 19.635], [3.873, 1.646, 25.008], [3.871, 3.112, 23.618], [6.211, 3.201, 19.827], [0.743, 1.054, 18.657], [9.122, 8.046, 25.446], [0.774, 5.658, 19.361], [5.432, 8.224, 20.173], [5.62, 8.048, 25.433], [4.044, 5.435, 21.254], [3.872, 6.898, 25.002], [2.544, 6.114, 17.008], [5.62, 2.798, 25.442], [7.327, 7.415, 19.898], [0.368, 3.109, 23.618], [9.12, 5.604, 25.381], [7.379, 8.358, 23.621], [0.723, 6.599, 17.738], [9.118, 4.228, 23.911], [9.119, 2.796, 25.439], [9.031, 4.489, 21.822], [7.377, 4.929, 19.48], [7.559, 5.866, 21.344], [2.119, 4.229, 23.911], [9.357, 6.937, 21.102], [2.126, 8.047, 25.432], [3.921, 0.456, 21.333], [9.126, 0.356, 25.39], [8.937, 8.685, 19.951], [3.605, 7.249, 20.455], [2.12, 2.797, 25.438], [2.126, 9.48, 23.907], [7.378, 0.382, 23.433], [3.874, 5.633, 23.426], [8.789, 9.738, 21.627], [0.371, 1.644, 25.01], [2.127, 0.356, 25.375], [3.851, 9.671, 19.75], [5.764, 4.299, 21.674], [5.683, 6.804, 21.57], [7.239, 0.529, 21.24], [5.623, 4.229, 23.912], [7.369, 3.105, 23.618], [0.37, 6.895, 25.01], [1.656, 3.734, 15.101], [7.644, 6.394, 14.735], [7.37, 5.632, 23.429], [0.285, 5.332, 21.252], [9.192, 9.777, 15.266], [2.033, 8.078, 18.65], [0.368, 0.386, 23.429], [5.418, 1.678, 20.979], [5.629, 9.481, 23.907], [7.396, 6.44, 18.084], [3.678, 9.089, 16.655], [0.024, 3.79, 15.544], [-0.274, 5.176, 16.647], [6.753, 3.732, 14.764], [2.423, 8.936, 15.546], [9.606, 4.118, 14.181], [6.272, 5.463, 14.87], [2.316, 9.681, 21.756], [3.007, 5.294, 13.933], [2.06, 3.375, 18.144], [0.942, 8.513, 16.307], [5.07, 6.5, 15.613], [5.663, 2.359, 18.062], [0.425, 9.213, 20.073], [5.431, 7.057, 18.318], [7.192, 0.802, 16.456], [9.186, 10.001, 18.042], [7.801, 2.119, 20.264], [4.768, 1.035, 15.145], [-0.476, 2.326, 16.238], [9.28, 7.299, 18.19], [5.23, 10.459, 17.92], [8.221, 9.908, 16.623], [2.704, 1.884, 20.485], [2.801, 7.705, 14.471], [2.014, 8.482, 20.354], [2.396, 0.033, 14.681], [4.42, 4.629, 19.377], [1.423, 2.405, 19.371], [7.249, 8.484, 16.786]]}, "run_times": ["melt and quench of 2 cells with the learned potential PET-MAD, 64 runs (174 atoms): 2,402 to 5,936 s each on 4 vCPUs (AMD EPYC, Intel Xeon).", "r²SCAN relaxation, 128 runs (174 atoms): 200 to 1,229 s each on 16 vCPUs (AMD EPYC, Intel Xeon).", "HSE06 single point, 3 runs (174 atoms): 1,116 to 1,695 s each on 16 vCPUs (Intel Xeon)."]}